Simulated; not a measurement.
{"formula": "Li2MgH4", "space_group": "Pbam", "property": "band gap", "method": {"name": "HSE06, without phonons or spin–orbit coupling, but for the values that name the coupling", "program": "dft", "known_error": "In our tests on crystals other than halides to which it gave 4 to 6 eV, HSE06 missed 14 measured band gaps by 0.4 eV on average, nearly always too narrow, and 28 edges of absorption by as much, either way."}, "notes": ["HSE06's band edges were sought on its k-mesh, at points where the ground state's bands lie at or near their edges, and where its own levels pointed to a narrower gap. So a place that symmetry doesn't fix is usually taken from those bands, and is only rough.", "Coordinates of k are in the reciprocal axes of the conventional cell."], "values": {"band_gap_eV": 4.57, "gap_type": "indirect", "valence_top_at": "zone-boundary point k = (0, 0, 0.5)", "conduction_bottom_at": "near k = (0.33, 0, 0.5)", "least_direct_gap_eV": 5.2, "least_direct_gap_at": "near k = (0, 0.22, 0)", "band_gap_with_spin_orbit_eV": 4.57}, "structure": {"cell": {"a": 4.874, "b": 9.254, "c": 2.913}, "sites": [["Li", "4g", 0.0152, 0.29, 0], ["Mg", "2b", 0, 0, 0.5], ["H", "4g", 0.2044, 0.0875, 0], ["H", "4h", 0.2224, 0.8244, 0.5]], "relaxed_in": "r²SCAN", "starting_structure": "a calculated one from the Materials Project"}, "ground_state": {"method": "r²SCAN", "program": "dft", "energy_above_hull_meV_per_atom": 20, "band_gap_eV": 4.15, "magnetic_order": "none"}, "notes_on_the_results": {"notes": ["Spin–orbit coupling doesn't change the gap in r²SCAN on this structure, and so is taken not to change HSE06's."]}, "run_times": {"this_property": ["HSE06 single point with band energies (14 atoms, 40 k-points, bands at 7 k-points): 10 s on 16 vCPUs (Intel Xeon).", "r²SCAN+SOC single point with band energies (14 atoms, 72 k-points, with a search for the band edges over many further k-points): 7 s on 16 vCPUs (Intel Xeon).", "Together these used 4.5 vCPU-minutes.", "Of these, the runs added for a study of the band edges with spin–orbit coupling (methods run: r²SCAN+SOC) used 1.9 vCPU-minutes.", "A calculation may also rest on runs that weren't added for it."]}}